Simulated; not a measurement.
{"formula": "CuInF6", "space_group": "C2/m", "property": "orbital make-up of the electronic states", "method": {"name": "r²SCAN+rVV10, with Löwdin's projections of the states", "program": "our DFT code", "known_error": "In our tests on 61 crystals, our DFT code and VASP agreed within 0.05 eV on a centre and 1 point on a share nine times in ten, but another choice of orbitals often changes a share by 10 to 60% of itself, and typically moves a centre by 0.1 eV, or by 0.3 for an early metal's d and 0.7 for a metal's p."}, "notes": ["Our DFT code projects the states on free atoms' orbitals, made orthogonal by Löwdin's method, and our own script averages over energy, so counts and shares are approximate.", "A shell's centre is the mean energy of the middle 80% of its filled states, over all its element's atoms, and its marks are the means around their 10% and 90% points. Its count includes its share of the bonds, so a formally empty shell has one too.", "What a shell has below the lowest energy that is counted, as in the 2s bands of N, O and F, is left out, so its count can be short.", "Energies are from the valence-band top, and states are counted down to −12 eV, or −17 for In 5s. A shell may have gaps between its marks, so its centre is a mean and needn't be a level. Weight in a distant band can pull a mark far out, and the centre too.", "The shares of the highest filled and the lowest empty state are means over any states that are degenerate with them. Those within 0.3 eV can differ, since a flatter band nearby can outweigh that state.", "The rest of the states lies in shells that aren't named, such as most elements' outer s, or in no orbital, as between the atoms. Most metals' empty p shells aren't projected on, so their neighbours' counts and shares take in part of that weight.", "These states are calculated without spin–orbit coupling, which would split In 5p.", "The remaining notes are on the crystal's structure and ground state.", "Without a U, the gap in r²SCAN+rVV10 of a compound with moments on an open d shell can be several times too narrow.", "r²SCAN+rVV10 can choose the wrong magnetic order, or give one to a crystal that really has none."], "caution": "The crystal's structure or ground state is in some doubt; see the notes after the results.", "structure": {"cell": {"a": 5.035, "b": 8.075, "c": 4.945, "beta": 103.21}, "sites": [["Cu", "2a", 0, 0, 0], ["In", "2d", 0, 0.5, 0.5], ["F", "4i", 0.2596, 0, 0.7849], ["F", "8j", 0.2139, 0.1557, 0.2448]], "relaxed_in": "r²SCAN+rVV10", "starting_structure": "a calculated one from the Alexandria database"}, "values": {"filled_shells": {"Cu 3d": {"electrons_per_atom": 8.7, "centre_eV": -3.08, "lower_mark_eV": -5.3, "upper_mark_eV": -0.6}, "In 5s": {"electrons_per_atom": 0.4, "centre_eV": -4.47, "lower_mark_eV": -5.6, "upper_mark_eV": -2.0}, "In 5p": {"electrons_per_atom": 0.5, "centre_eV": -2.82, "lower_mark_eV": -4.6, "upper_mark_eV": -1.2}, "F 2p": {"electrons_per_atom": 5.6, "centre_eV": -1.83, "lower_mark_eV": -4.3, "upper_mark_eV": -0.5}}, "shares_within_0.3_eV_of_the_valence_band_top_percent": {"F 2p": 74, "Cu 3d": 24, "the rest": 2}, "shares_within_0.3_eV_of_the_conduction_band_bottom_percent": {"Cu 3d": 57, "F 2p": 39, "In 5s": 1, "In 5p": 1, "the rest": 3}, "shares_of_the_highest_filled_state_percent": {"F 2p": 77, "Cu 3d": 21, "the rest": 1}, "shares_of_the_lowest_empty_state_percent": {"Cu 3d": 60, "F 2p": 34, "In 5s": 2, "the rest": 4}}, "ground_state": {"method": "r²SCAN+rVV10", "program": "our DFT code", "energy_above_hull_meV_per_atom": 68, "magnetic_order": "antiferromagnetic"}, "notes_on_the_results": {"notes": ["The remaining notes are on the crystal's structure and ground state.", "Another structure of this formula, one from Alexandria in space group R-3, lies 56 meV per atom below the crystal."]}, "run_times": {"this_property": ["Our DFT code, r²SCAN+rVV10 single point with density of states (16 atoms, 108 k-points, 1,014-point k-mesh for the density of states, spin-polarised): 33 s on 16 vCPUs (AMD EPYC)."]}}